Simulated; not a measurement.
{"defect": "one of the stack's own As–As bonds", "passivant": "F", "place": "1.2 Å into the In₀.₅Ga₀.₅As from interface 1, the upper As-terminated (001) face of In₀.₅Ga₀.₅As under Al₂O₃", "stack": "Al₂O₃ on As-terminated In₀.₅Ga₀.₅As(001)", "series": ["the passivants of one bond (at As100–As103, one of the stack's own As–As bonds) in a stack of Al₂O₃ on As-terminated In₀.₅Ga₀.₅As(001), by the passivant"], "model": "The clean cell has 247 atoms and is 11.8 × 11.7 Å in the plane. It repeats 20 Å of In₀.₅Ga₀.₅As and 12 Å of amorphous Al₂O₃, with no vacuum. The cell is a periodic stack of 20 Å of In₀.₅Ga₀.₅As(001), at its own r²SCAN lattice in the plane, and 12 Å of amorphous Al₂O₃, of about 3.2 g/cm³. The alloy is ordered, with In and Ga in alternate planes that are normal to the interface. The channel's two faces have 13 As–Al and 4 As–H bonds, and 4 As–As between their own atoms. The film has just enough oxygen to close every shell. The learned potentials NEP89 and PET-MAD melted the film and cooled it over about 110 ps, with restraints that kept the faces' chosen bonds, the layers and a small dipole, and kept it from crystallising. It was chosen from several such quenches for a clean gap and a weak field in the channel, in r²SCAN. r²SCAN made and undid 12 defects in it, to let it settle, and relaxed its atoms and its period. A real interface has many local structures, and this is only one model. Its faces' As was allowed to bond to the film's metal but not to O, which sets a large dipole. Seven As atoms there are threefold. In HSE06 the film's bands, and probably its defects' levels with them, lie 1.7 eV lower against the channel than on a cation-terminated (001) face, and the barrier for electrons is 1.1 eV in place of 2.8. Measured barriers are nearer the latter.", "method": "Plane-wave PAW DFT in our DFT code, with waves that fade out about a cutoff of 510 eV and end at 561, the one k-point (¼, ¼, ¼) and 0.01 eV of Gaussian smearing. The meta-GGA r²SCAN and the screened hybrid HSE06 each relaxed all the atoms, at a fixed lattice. The learned potential PET-MAD, which knows no charge, relaxed 44 starts of the bare defect and 48 with the passivant, and proposed their forms. Rough neutral single points, and then the relaxed states' orbitals, suggested which charges could be stable with the Fermi level between about -1.6 and 1.4 eV on HSE06's scale below. No charge past ±4 was tried, nor past ±2 in a cell that differs from the clean one only by an O atom or an added H. r²SCAN relaxed the likeliest forms, and any that were built by rule, with the charge +2, +1 or 0 when bare and +3, +2, +1, 0 or −1 with the passivant. In each charge that the bare defect or the passivated one held, it also relaxed any new form among the lowest two that another learned potential found from those forms and 32 or more distortions. For the bare and the passivated defect that search had two rounds, whose starts and forms are counted together, repeats included. The second had more and other distortions, and handed up to twice as many forms to r²SCAN. HSE06 relaxed the lowest of them, and further starts. Each charge's lowest state was then solved again with a free spin and a search for lower electronic states. A charge counts only if it stays at the defect, and its periodic images are removed by this study's own solution of Komsa and Pasquarello's model for layered dielectrics. The single points are only of the charges that HSE06 holds. So small a cell can't show a shallow level. A layer's band edges are calculated apart, in the same functional on a k-mesh, and lined up by the potential at its inner atoms. They are the bulk material's, and lack a thin layer's confinement, though a monolayer's are those of the lone sheet. A crystal's have r²SCAN's shift from spin–orbit coupling, which nothing else has, and a glass's lie in the tails of its bands. No energy has vibrations or temperature.", "known_errors": "Against 10 measured activation energies of H₂'s reaction with dangling bonds and of the H's loss, with zero-point terms, HSE06 was 0.35 eV off on average (16% of their size). That missed our marks, but beat predicting no change between like cases. The others' mean misses were: HISS 0.36 eV (17%), r²SCAN 0.39 eV (18%). At the Si and Ge of a channel, its barriers counted from H₂ in the gas were on average 0.33 eV too low (21%), and its energies to free an H atom 0.48 eV too high (18%). Some of the measured barriers count from H₂ dissolved in the oxide, which could move that first error by 0.1 eV (6%) either way. Those are all in Si, SiGe, SiC or SiO₂, and no other material's, passivant's or step's energy was checked. r²SCAN's anharmonic X–H stretches were on average 2.6% from 12 measured ones, some of them on free surfaces. That failed our check, as it did no better between like cases than predicting no change. Against 10 measured levels of dangling bonds at Si and SiC under SiO₂, HSE06 was 0.58 eV off on average (28% of the gap). That failed our check, as it did no better between like cases than predicting no change. On Si its +1/0 levels were on average 0.31 eV too low (28%), and its 0/−1 levels 0.13 eV too high (12%). On SiC those of a C adatom over a second-layer C, which may not be the measured centre, were 2.01 eV too high (62%). Against 46 measured levels of main-group defects in bulk crystals, placed in the middle of such stacks' channels, HSE06 gave a value for 43, and was 0.13 eV off on average (7% of the gap). That missed our marks, but beat predicting no change between like cases. Against 24 measured levels of transition metals placed likewise, HSE06 was 0.18 eV off on average (13% of the gap). That passed our check. Against 9 measured levels in insulators, which are less surely assigned, HSE06 gave a value for 7, and was 0.54 eV off on average (8% of the insulator's calculated gap), mostly too low. That missed our marks, but beat predicting no change between like cases. Against 36 measured valence offsets at insulators, HSE06 was 0.73 eV off on average (36% of their size), mostly too low. That missed our marks, but beat predicting no change between like cases. HSE06's isotropic hyperfine couplings were a median of 22% from 9 measured ones. That missed our marks, but beat predicting no change between like cases. This stack's HSE06 barrier for holes from In₀.₅Ga₀.₅As into amorphous Al₂O₃, as a mean over its interfaces, is 1.17 eV (44%) over one laboratory's measurement. This stack's HSE06 barrier for electrons from the valence edge of In₀.₅Ga₀.₅As into amorphous Al₂O₃, as a mean over its interfaces, is 1.76 eV (52%) under the median of 2 laboratories' measurements. A 4×4 k-mesh moved r²SCAN's formation energies of seven defects by up to 0.03 eV (about 1%) in a stack on Si that is 12 Å wide, and a Si vacancy's by 0.18 eV (about 5%) in one of 11 Å. The search for forms had one round unless the method says two, and it can miss a lower one, above all in a glass. After one round, a harder search put some charge over 0.1 eV lower in r²SCAN in 18 of 70 random defects, by 0.55 eV on average (19% of those formation energies) and up to 1.3. After two, a third round did so in 8 of 50 others, by 0.47 eV on average (23% of those formation energies) and up to 1.0. A state with fewer than two unpaired electrons had our DFT code's light search for lower electronic states, and its standard one lowered none of 180 such states. In 139 defects, VASP's r²SCAN levels on the same structures differed by 0.02 eV on average (0.8% of the first layer's HSE06 gap). In 73 cases drawn at random, a wider search from another seed found a passivated form over 0.1 eV lower in r²SCAN for 21, by up to 3.44 eV (74% of its binding energy). In 69 cases, VASP's r²SCAN binding energy on the same structures differed by 0.03 eV on average (0.5%).", "notes": ["In HSE06's charge +1 the passivant has left the defect's own atoms, and bonds to Al117 and Al119.", "In HSE06's charge 0 the passivant has left the defect's own atoms, and bonds to Al114 and Al210.", "In HSE06's charge −1 the passivant has left the defect's own atoms, and bonds to Al114 and Al210.", "The lone interstitial: In HSE06's charge +1 it brings the new bonds As51–F248 and Ga60–F248. In HSE06's charge −1 it brings the new bonds Ga26–F248 and In29–F248.", "At a level outside the gap of In₀.₅Ga₀.₅As, one of the two charges would in time give its carrier to those bands. It stays at the defect here, since this thin cell's gap is wider or its own atoms hold it.", "With the passivant: In HSE06 these atoms have left their sites in the clean stack, by up to 1.6 Å: in charge +1, 0 and −1, As100. The energies and levels of such a charge include that rearrangement.", "The interstitial F that some binding energies count from isn't at the named place in every charge. In HSE06 its charge −1 lies 6.7 Å into the In₀.₅Ga₀.₅As."], "conventions": "Edges, levels and orbitals count from each functional's own valence edge of In₀.₅Ga₀.₅As, where that layer comes nearest to the bare defect, though a lone interstitial inside that layer counts from the edge at its own place. A built-in field makes that edge vary with depth, which moves any energy that changes the charge. A binding energy is what it takes to remove the passivant, and a reaction energy is negative where passivation gives energy off. An energy at an edge or at mid-gap has the Fermi level there in In₀.₅Ga₀.₅As, and each defect in its lowest held charge. Atoms keep their numbers in the clean stack, added ones follow those, and z runs across the layers. Each near atom is at its periodic image nearest the defect, so a bond may cross the cell's edge. An IAO charge is an atom's charge in our DFT code's intrinsic atomic orbitals.", "band_edges_eV": {"HSE06": {"In₀.₅Ga₀.₅As": {"valence": 0.0, "conduction": 0.52}, "amorphous Al₂O₃": {"valence": -4.07, "conduction": 1.37}}, "HISS": {"In₀.₅Ga₀.₅As": {"valence": 0.0, "conduction": 0.84}, "amorphous Al₂O₃": {"valence": -4.67, "conduction": 1.84}}, "TASK": {"In₀.₅Ga₀.₅As": {"valence": 0.0, "conduction": 0.83}, "amorphous Al₂O₃": {"valence": -3.77, "conduction": 2.35}}, "r²SCAN": {"In₀.₅Ga₀.₅As": {"valence": 0.0, "conduction": 0.19}, "amorphous Al₂O₃": {"valence": -3.41, "conduction": 0.96}}, "G₀W₀ from HSE06, in the bulk crystal, on HSE06's scale, with no like correction to the defect's levels": {"known_error": "G₀W₀'s edges aren't shown to be better than the hybrids'. It has no vertex terms or vibrations, its gap of Si is 1.41 eV, or 26% over the 1.12 measured at room temperature, and a start from r²SCAN made seven crystals' gaps 6 to 15% narrower.", "In₀.₅Ga₀.₅As": {"valence": -0.53, "conduction": 0.14}}}, "binding_energy_eV": {"against a free F atom": {"with both in charge +1": {"HSE06": 4.34, "HISS": 4.41, "r²SCAN": 4.56}, "with both in charge 0": {"HSE06": 4.75, "HISS": 4.95, "r²SCAN": 5.1}, "at the valence edge": {"HSE06": 4.85, "HISS": 4.88, "r²SCAN": 5.37}, "at mid-gap": {"HSE06": 5.11, "HISS": 5.26, "r²SCAN": 5.46}, "at the conduction edge": {"HSE06": 5.37, "HISS": 5.68, "r²SCAN": 5.56}}, "against interstitial F, as found at one place 8.6 Å into the In₀.₅Ga₀.₅As": {"at the valence edge, where HSE06 gives that the charge +1": {"HSE06": 2.11, "r²SCAN": 2.17}, "at mid-gap, where HSE06 gives that the charge −1": {"HSE06": 2.24, "r²SCAN": 2.17}, "at the conduction edge, where HSE06 gives that the charge −1": {"HSE06": 2.24, "r²SCAN": 2.17}}}, "reaction_energy_at_mid-gap_eV": {"exchanging atoms with F₂ molecules": {"HSE06": -4.34, "HISS": -4.61, "r²SCAN": -4.61}, "from HF, giving off 1/2 H₂": {"HSE06": -1.43, "HISS": -1.57, "r²SCAN": -1.79}}, "effect on the gap of In₀.₅Ga₀.₅As": {"bare, it is neutral across the gap; with the passivant, it has the charge −1 across the gap, as a fixed charge or an ionised acceptor": ["HSE06", "TASK", "r²SCAN"], "bare, it has a deep level in the gap; with the passivant, it has a deep level in the gap": ["HISS"]}, "lowest_held_charges_as_the_Fermi_level_rises_through_that_gap": {"bare": {"HSE06": ["0"], "HISS": ["+1", "0"], "TASK": ["0"], "r²SCAN": ["0"]}, "passivated": {"HSE06": ["−1"], "HISS": ["0", "−1"], "TASK": ["−1"], "r²SCAN": ["−1"]}}, "charge_transition_levels_eV": {"bare": {"+2/+1": {"HSE06": -0.19, "HISS": -0.19, "TASK": -0.32}, "+1/0": {"HSE06": -0.18, "HISS": 0.07, "TASK": -0.2, "r²SCAN": -0.34}}, "passivated": {"0/−1": {"HSE06": -0.1, "HISS": 0.1, "TASK": -0.22, "r²SCAN": -0.27}}}, "agreement_of_the_functionals": {"spread_of_the_binding_energy_at_mid-gap": "0.35 eV, or 7% of HSE06's binding energy", "all_give_the_reaction_with_the_elements_one_sign": true}, "bare_at_mid-gap_in_HSE06": [{"charge": "0", "net_spin_moment_mu_B": 0, "atoms": [{"atom": "As100", "bonds_angstrom": {"As103": 2.523, "Ga92": 2.531, "In93": 2.626}, "bond_angles_degrees": [96.9, 97.4, 105.5], "iao_charge": -0.14, "iao_charge_in_the_clean_stack": -0.14}, {"atom": "As103", "bonds_angstrom": {"Al171": 2.424, "As100": 2.523, "Ga96": 2.638, "In95": 2.66}, "bond_angles_degrees": [90.1, 107.3, 110.3, 111.0, 115.7, 119.7], "iao_charge": -0.18, "iao_charge_in_the_clean_stack": -0.18}], "distances_across_the_defect_angstrom": {"As100–As103": 2.52}, "largest_move_of_a_host_atom_angstrom": {"within 5 Å": 0.0, "beyond": 0.01}, "included_correction_for_periodic_images_eV": 0.0}], "passivated_in_HSE06": [{"charge": "+1", "net_spin_moment_mu_B": 0, "atoms": [{"atom": "F248", "bonds_angstrom": {"Al117": 1.882, "Al119": 1.893}, "bond_angles_degrees": [97.6], "iao_charge": -0.54}, {"atom": "As100", "bonds_angstrom": {"As97": 2.443, "Ga92": 2.449, "In93": 2.61}, "bond_angles_degrees": [97.4, 98.6, 102.4], "iao_charge": -0.04, "iao_charge_in_the_clean_stack": -0.14}, {"atom": "As103", "bonds_angstrom": {"Ga96": 2.467, "As87": 2.499, "Al171": 2.535, "In95": 2.656}, "bond_angles_degrees": [61.8, 110.2, 111.1, 113.1, 123.3, 129.1], "iao_charge": -0.15, "iao_charge_in_the_clean_stack": -0.18}, {"atom": "Ga78", "bonds_angstrom": {"As69": 2.423, "As72": 2.442, "As86": 2.461}, "bond_angles_degrees": [111.7, 119.2, 124.3], "iao_charge": 0.24, "iao_charge_in_the_clean_stack": 0.1}, {"atom": "As87", "bonds_angstrom": {"As103": 2.499, "Ga96": 2.552, "In93": 2.657, "In79": 2.678}, "bond_angles_degrees": [58.5, 101.4, 104.4, 107.6, 116.8, 138.1], "iao_charge": -0.14, "iao_charge_in_the_clean_stack": -0.17}, {"atom": "Al184", "bonds_angstrom": {"O215": 1.72, "O187": 1.746, "O172": 1.777, "O221": 1.815}, "bond_angles_degrees": [90.2, 91.4, 97.2, 111.2, 127.6, 130.8], "iao_charge": 1.38, "iao_charge_in_the_clean_stack": 1.35}, {"atom": "O214", "bonds_angstrom": {"Al179": 1.802, "Al135": 1.846, "Al113": 1.873}, "bond_angles_degrees": [104.1, 115.5, 126.6], "iao_charge": -0.89, "iao_charge_in_the_clean_stack": -0.86}], "distances_across_the_defect_angstrom": {"As100–As103": 4.48}, "new_bonds_angstrom": {"As87–As103": 2.5, "As97–As100": 2.44, "Al117–F248": 1.88, "Al119–F248": 1.89}, "broken_bonds_angstrom": {"Ga78–As87": 3.91, "As100–As103": 4.48, "Al184–O214": 2.71}, "largest_move_of_a_host_atom_angstrom": {"within 5 Å": 1.57, "beyond": 0.37}, "included_correction_for_periodic_images_eV": -0.08}, {"charge": "0", "net_spin_moment_mu_B": 1, "atoms": [{"atom": "F248", "bonds_angstrom": {"Al210": 1.812, "Al114": 1.942}, "bond_angles_degrees": [108.1], "iao_charge": -0.51}, {"atom": "As100", "bonds_angstrom": {"Ga92": 2.463, "As97": 2.486, "In93": 2.645}, "bond_angles_degrees": [96.7, 97.6, 99.5], "iao_charge": -0.13, "iao_charge_in_the_clean_stack": -0.14}, {"atom": "As103", "bonds_angstrom": {"Ga96": 2.479, "Al171": 2.494, "In95": 2.667}, "bond_angles_degrees": [111.0, 120.8, 127.6], "iao_charge": -0.13, "iao_charge_in_the_clean_stack": -0.18}, {"atom": "Al184", "bonds_angstrom": {"O215": 1.717, "O187": 1.754, "O172": 1.779, "O221": 1.834}, "bond_angles_degrees": [89.0, 90.6, 96.2, 108.5, 128.5, 132.6], "iao_charge": 1.37, "iao_charge_in_the_clean_stack": 1.35}, {"atom": "O214", "bonds_angstrom": {"Al179": 1.806, "Al135": 1.859, "Al113": 1.872}, "bond_angles_degrees": [100.8, 116.2, 124.8], "iao_charge": -0.89, "iao_charge_in_the_clean_stack": -0.86}], "distances_across_the_defect_angstrom": {"As100–As103": 4.46}, "new_bonds_angstrom": {"As97–As100": 2.49, "Al114–F248": 1.94, "Al157–O191": 1.97, "Al210–F248": 1.81}, "broken_bonds_angstrom": {"As100–As103": 4.46, "Al184–O214": 2.59}, "largest_move_of_a_host_atom_angstrom": {"within 5 Å": 1.29, "beyond": 0.2}, "hirshfeld_spins": {"As103": 0.63}, "hyperfine_couplings_MHz": [{"atom": "As103", "isotope": "As-75", "isotropic": 44.2, "principal_values": [-176.5, -170.3, 479.4]}, {"atom": "As87", "isotope": "As-75", "isotropic": 95.0, "principal_values": [77.8, 80.1, 127.2]}, {"atom": "As102", "isotope": "As-75", "isotropic": 47.4, "principal_values": [38.6, 40.2, 63.4]}, {"atom": "O246", "isotope": "O-17", "isotropic": -36.1, "principal_values": [-50.3, -29.2, -28.9]}], "localised_orbitals": [{"eV": 0.49, "spin": "down", "filling": 0.0, "share_on_the_near_atoms": 0.75, "largest_shares": {"As103": 0.51}}], "included_correction_for_periodic_images_eV": -0.01}, {"charge": "−1", "net_spin_moment_mu_B": 0, "atoms": [{"atom": "F248", "bonds_angstrom": {"Al210": 1.779, "Al114": 2.0}, "bond_angles_degrees": [109.5], "iao_charge": -0.51}, {"atom": "As100", "bonds_angstrom": {"Ga92": 2.47, "As97": 2.495, "In93": 2.645}, "bond_angles_degrees": [97.1, 99.0, 99.1], "iao_charge": -0.13, "iao_charge_in_the_clean_stack": -0.14}, {"atom": "As103", "bonds_angstrom": {"Ga96": 2.423, "Al171": 2.452, "In95": 2.627, "Al114": 2.633}, "bond_angles_degrees": [62.6, 101.2, 104.7, 117.6, 123.8, 132.5], "iao_charge": -0.31, "iao_charge_in_the_clean_stack": -0.18}], "distances_across_the_defect_angstrom": {"As100–As103": 4.86}, "new_bonds_angstrom": {"As97–As100": 2.49, "As103–Al114": 2.63, "Al114–F248": 2.0, "Al157–O191": 1.91, "Al210–F248": 1.78}, "broken_bonds_angstrom": {"As100–As103": 4.86}, "largest_move_of_a_host_atom_angstrom": {"within 5 Å": 1.24, "beyond": 0.2}, "included_correction_for_periodic_images_eV": 0.04, "near_atoms_angstrom": {"F248": [-0.88, -1.27, 1.64], "H105": [2.16, -0.65, 0.31], "Ga96": [-1.94, 0.28, -2.21], "Al210": [-1.13, -0.26, 3.08], "O217": [0.58, 0.54, 3.34], "As103": [-3.38, -0.97, -0.71], "Al114": [-2.5, -2.39, 1.32], "O229": [1.25, -2.01, 3.1], "As102": [-0.97, -3.94, -0.34], "O191": [-3.0, -0.96, 2.67], "Ga92": [3.68, 0.55, -2.36], "Al171": [-4.3, -0.46, 1.51], "O145": [-4.18, 1.34, 1.55], "O168": [-1.43, -1.29, 4.52], "O132": [-2.26, -3.4, 2.88], "As97": [3.03, 3.93, -0.81], "As100": [4.66, 2.05, -0.66], "O246": [-4.35, -2.53, 1.27], "In95": [-5.11, -2.63, -1.79], "In93": [-5.28, 3.15, -2.12], "O201": [5.41, 3.81, 1.76]}}], "higher_forms_with_the_passivant": {"charge +1": {"r²SCAN": [{"eV_higher": 0.17, "net_spin_moment_mu_B": 0, "new_bonds_angstrom": {"As97–As100": 2.46, "Al117–F248": 1.88, "Al119–F248": 1.89}, "broken_bonds_angstrom": {"As100–As103": 4.46, "Al184–O214": 2.68}}, {"eV_higher": 0.35, "net_spin_moment_mu_B": 0, "new_bonds_angstrom": {"As97–As100": 2.45, "Al117–F248": 1.88, "Al171–F248": 1.87}, "broken_bonds_angstrom": {"As100–As103": 4.6, "Al171–O191": 3.29, "Al184–O214": 2.73}}, {"eV_higher": 0.49, "net_spin_moment_mu_B": 0, "new_bonds_angstrom": {"As97–As100": 2.5, "As103–F248": 1.92, "Al114–F248": 1.91}, "broken_bonds_angstrom": {"As100–As103": 4.36, "Al184–O214": 2.62}}, {"eV_higher": 0.66, "net_spin_moment_mu_B": 0, "new_bonds_angstrom": {"As97–As100": 2.47, "As103–F248": 1.8}, "broken_bonds_angstrom": {"As100–As103": 4.45, "Al184–O214": 2.61}}]}, "charge 0": {"r²SCAN": [{"eV_higher": 0.47, "net_spin_moment_mu_B": 1, "new_bonds_angstrom": {"As97–As100": 2.47, "Al117–F248": 1.89, "Al119–F248": 1.88}, "broken_bonds_angstrom": {"As100–As103": 4.45, "Al184–O214": 2.66}}, {"eV_higher": 0.65, "net_spin_moment_mu_B": 1, "new_bonds_angstrom": {"As97–As100": 2.45, "Al117–F248": 1.87, "Al171–F248": 1.88}, "broken_bonds_angstrom": {"As100–As103": 4.52, "Al171–O191": 3.29, "Al184–O214": 2.69}}, {"eV_higher": 0.69, "net_spin_moment_mu_B": 1, "new_bonds_angstrom": {"As97–As100": 2.46, "Al117–F248": 1.88, "Al119–F248": 1.93}, "broken_bonds_angstrom": {"As100–As103": 3.91, "Al184–O214": 2.63}}, {"eV_higher": 0.74, "net_spin_moment_mu_B": 1, "new_bonds_angstrom": {"Al117–F248": 1.89, "Al119–F248": 1.93}}]}, "charge −1": {"r²SCAN": [{"eV_higher": 0.74, "net_spin_moment_mu_B": 0, "new_bonds_angstrom": {"As97–As100": 2.49, "Al117–F248": 1.88, "Al119–F248": 1.87}, "broken_bonds_angstrom": {"As100–As103": 3.85, "Al184–O214": 2.55}}, {"eV_higher": 1.06, "net_spin_moment_mu_B": 0, "new_bonds_angstrom": {"As97–As100": 2.47, "Al117–F248": 1.84, "Al171–F248": 1.97}, "broken_bonds_angstrom": {"As100–As103": 3.92, "Al171–O191": 3.28, "Al184–O214": 2.59}}, {"eV_higher": 1.21, "net_spin_moment_mu_B": 0, "new_bonds_angstrom": {"Al114–F248": 1.74}}]}}, "charges_tried_and_not_held_with_the_passivant": {"r²SCAN": {"+3": "the charge or a change of bonds went elsewhere in the stack", "+2": "the charge or a change of bonds went elsewhere in the stack"}}, "run_times": ["r²SCAN relaxation in our DFT code, 50 runs (247 to 248 atoms): 98 to 2,207 s each on 16 vCPUs (AMD EPYC, Intel Xeon, Intel Xeon 6975P-C).", "search of the defect's forms with the learned potential PET-MAD, 6 runs (247 to 248 atoms): 222 to 366 s each on 16 vCPUs (AMD EPYC, Intel Xeon).", "r²SCAN single point with a search for lower states in our DFT code, 3 runs (247 atoms): 100 to 141 s each on 32 vCPUs (AMD EPYC).", "r²SCAN rough single points on the proposed forms in our DFT code, 11 runs (247 to 248 atoms): 123 to 394 s each on 16 vCPUs (AMD EPYC, Intel Xeon).", "relaxations with a learned potential, and not DFT, 16 runs (247 to 248 atoms): 5 to 16 s each on one shared H100.", "HSE06 relaxation in our DFT code, 4 runs (247 atoms): 217 to 1,009 s each on 32 vCPUs (AMD EPYC).", "HSE06 single point with a search for lower states in our DFT code, 3 runs (247 atoms): 49 to 54 s each on one H200.", "HSE06 single point with a search for lower states in our DFT code, 7 runs (247 to 248 atoms): 52 to 77 s each on one H100.", "HISS single point with a search for lower states in our DFT code, 4 runs (247 atoms): 69 to 81 s each on one H200.", "TASK single point with a search for lower states in our DFT code, 4 runs (247 atoms): 102 to 189 s each on 32 vCPUs (AMD EPYC, Intel Xeon).", "r²SCAN single point with a search for lower states in our DFT code, 7 runs (248 atoms): 16 to 21 s each on one H100.", "r²SCAN relaxation in our DFT code, 16 runs (247 to 248 atoms): 13 to 40 s each on one H100.", "HSE06 relaxation in our DFT code, 9 runs (248 atoms): 24 to 80 s each on one H100.", "HISS single point with a search for lower states in our DFT code, 3 runs (248 atoms): 73 to 110 s each on one H100.", "TASK single point with a search for lower states in our DFT code, 3 runs (248 atoms): 19 to 20 s each on one H100."]}